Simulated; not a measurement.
{"formula": "CaPt3O6", "space_group": "Cmmm", "property": "point defect", "of": {"defect": "S on O's site", "site": ["O", "8p", 0.2059, 0.3699, 0]}, "method": {"name": "r²SCAN supercell at one k-point, searched from several starting structures in PBEsol, corrected for its size, and set against HSE06's band edges", "program": "VASP 6.6.1, with our DFT code for the band edges and the permittivity, and pydefect 0.10.1 for the correction"}, "notes": ["O₂ is taken as no richer than at 1000 K and 1 bar, and all else is at 0 K.", "An electron that might trap itself beside it wasn't sought. Only the nearest neighbours are listed, so longer bonds may be left out."], "caution": "Some of these results are doubtful; see the notes after them.", "values": {"host_band_gap_eV": 1.11, "stable_charges": [0], "transition_levels": [], "formation_energy_with_fermi_level_at_valence_band_top_eV": {"0": 4.73}, "formation_energy_with_fermi_level_in_mid_gap_eV": 4.73, "growth_for_these_energies": {"favours_the_defect": "most", "chemical_potentials_from_elements_at_0_K_eV": {"S": -4.13, "O": -1.1}, "in_equilibrium_with": ["O₂ gas at 1000 K and 1 bar", "elemental Pt", "solid CaSO₄ from the Materials Project"]}}, "structure": {"cell": {"a": 7.228, "b": 10.181, "c": 3.228}, "sites": [["Ca", "2a", 0, 0, 0], ["Pt", "2b", 0.5, 0, 0], ["Pt", "4f", 0.25, 0.25, 0.5], ["O", "4j", 0, 0.1625, 0.5], ["O", "8p", 0.2059, 0.3699, 0]], "relaxed_in": "r²SCAN", "starting_structure": "a calculated one, made by putting other elements into a structure from the Materials Project or the Crystallography Open Database and relaxing it with the learned potential PET-OMat"}, "ground_state": {"method": "r²SCAN", "program": "our DFT code", "energy_above_hull_meV_per_atom": 0, "magnetic_order": "none"}, "notes_on_the_results": {"notes": ["Charges from +2 to −2 were calculated, in a supercell of 80 atoms whose images lie 9.7 Å apart. There, at one mean-value k-point, away from Γ, VASP relaxed 16 defect structures with PBEsol, and then, with r²SCAN, the best at each charge that the defect held. A relaxation stops, often at its first step in the second functional, once it is predicted to gain under 4 meV more in the first or 8 meV in the second, and that gain is counted. One that runs out of steps may have up to 50 meV left. The size correction (after Kumagai and Oba) uses a static permittivity of 11.8 to 18.0 by axis, from our DFT code's perturbation theory with r²SCAN. That functional gives this crystal a direct gap of only 0.31 eV, so the permittivity is a rough one, from a coarse k-mesh that avoids the points of high symmetry. Of two sites it is on the one that is lowest at a charge of 0, by 1.65 eV in PBEsol. Its other charges were started only there, and on another site its levels may differ.", "Aligned by the mean electrostatic potential, HSE06's valence-band top lies 0.46 eV below r²SCAN's, and its conduction-band bottom 0.39 eV above r²SCAN's, whose gap is 0.26 eV with the supercell's settings. These values leave out spin–orbit coupling, which narrows the ground state's gap by 0.04 eV. Unless it is said below, a deep level stays put while those edges move, so its depth changes by that edge's shift.", "The defect is neutral at every Fermi level, with no level in the gap.", "At a charge of 0, it has 3 Pt at 2.12 to 2.20 Å, where O had 3 Pt at 1.99 to 2.05 Å.", "The remaining notes are on the crystal's structure and ground state.", "In r²SCAN, a gap as narrow as this crystal's is often half the real one, or less."], "on_the_method": {"known_error": "This sort of defect wasn't checked systematically, but donors' levels deeper than 0.1 eV were 0.4 eV from measured ones on average, and anion vacancies' 0.6 eV; formation energies were 0.5 eV off for Schottky and Frenkel pairs, nearly all in halides, and a like calculation of neutral oxygen vacancies was 0.8 eV off."}}, "run_times": {"this_property": ["Our DFT code, r²SCAN single point (10 atoms, 105 k-points): 3 s on 4 vCPUs (Intel Xeon 6975P-C).", "Our DFT code, HSE06 single point with band energies (10 atoms, 150 k-points, bands at 4 k-points): 66 s on 16 vCPUs (AMD EPYC).", "Our DFT code, r²SCAN single point with band energies (10 atoms, 150 k-points, bands at 4 k-points): 8 s on 4 vCPUs (AMD EPYC).", "Our DFT code, r²SCAN DFPT permittivity and Born charges with their ground state (10 atoms, 105 k-points): 1.8 min on 16 vCPUs (AMD EPYC).", "Our DFT code, r²SCAN DFPT Γ-point phonons with their ground state (10 atoms, 105 k-points): 8.4 min on 16 vCPUs (AMD EPYC).", "pydefect, finite-size charge corrections, 12 runs: 2 to 3 s each on 4 vCPUs (AMD EPYC), summing to 32 s.", "Its runs, timed or not, include those on the perfect crystal, and any on an element, but not those behind its hull of competing phases."]}}